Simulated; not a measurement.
{"formula": "CsV3O6(TeO3)2", "space_group": "P6_3", "property": "band gap under pressure", "method": {"name": "r²SCAN, from cells of slightly less and more volume with the shape and atoms relaxed, at 0 K", "program": "dft", "known_error": "In our tests of r²SCAN on nine mostly stiff crystals without moments, the gap's dE/d ln V was on average 1.0 eV from the measured one and its dE/dP 7 meV per GPa, though a soft crystal's error per GPa can be many times that."}, "notes": ["The slopes leave out spin–orbit coupling, which can change them.", "The remaining notes are on the crystal's structure and ground state.", "In a chromate or an alkali metal's vanadate, the gap in r²SCAN can be too wide, as four were by 15 to 23% in our tests."], "caution": "Some of these results are doubtful; see the notes after them.", "structure": {"cell": {"a": 7.199, "c": 11.6}, "sites": [["Cs", "2b", "1/3", "2/3", 0.0046], ["V", "6c", 0.1241, 0.3342, 0.6791], ["Te", "2a", 0, 0, 0.4135], ["Te", "2b", "1/3", "2/3", 0.4374], ["O", "6c", 0.0824, 0.5377, 0.6991], ["O", "6c", 0.1174, 0.8688, 0.1482], ["O", "6c", 0.1213, 0.8576, 0.8324], ["O", "6c", 0.1902, 0.7882, 0.5138]], "relaxed_in": "r²SCAN", "starting_structure": "a calculated one from the Materials Project"}, "values": {"gap_slope_with_pressure_meV_per_GPa": -6.2, "gap_slope_with_log_volume_eV": 0.27, "least_direct_gap_slope_with_log_volume_eV": 0.15, "hydrostatic_bulk_modulus_GPa": 44.4}, "ground_state": {"method": "r²SCAN", "program": "dft", "energy_above_hull_meV_per_atom": 4, "band_gap_eV": 2.93, "band_gap_with_spin_orbit_eV": 2.91, "magnetic_order": "none"}, "notes_on_the_results": {"notes": ["With 2% less and more volume (steps of 0.02 in ln V), and the shape and atoms relaxed, the pressure changes by +0.96 and −0.82 GPa, which is a bulk modulus of 44.4 GPa. Each 1% of volume changes a by 0.22% and c by 0.56%.", "The r²SCAN gap changes by −4 meV when squeezed and by +7 meV when stretched, so dE/d ln V is 0.27 eV and dE/dP is −6.2 meV per GPa.", "The least direct gap changes by −1 meV when squeezed and by +5 meV when stretched, so its dE/d ln V is 0.15 eV and its dE/dP is −3.3 meV per GPa. The two sides differ, so that slope is rough.", "A slope of under 1 eV in the volume is within the method's error, so even its sign is unsure."]}, "run_times": {"this_property": ["r²SCAN relaxation in a fixed cell, 7 runs (36 atoms, 108 k-points): from 22 s (1 step) to 65 s (7 steps) on 16 vCPUs, summing to 4.5 min.", "r²SCAN single point with band energies, 3 runs (36 atoms, 32 k-points, bands at 31 k-points): 16 to 24 s each on 16 vCPUs (AMD EPYC), summing to 57 s.", "Together these used 87 vCPU-minutes."]}}